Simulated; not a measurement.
{"formula": "Y6CS5", "space_group": "C2/m", "property": "optical response and colour of a metal", "method": {"name": "r²SCAN", "program": "dft", "known_error": "In our tests on 21 metals, its reflectance near 633 nm missed the measured one by 4 percentage points in the median, but by 19 to 28 in copper, TiN and AuAl₂, and in an earlier test by 38 in VN."}, "notes": ["The spectrum is that of independent particles, without local fields or spin–orbit coupling. The free electrons' damping isn't calculated, but taken as 0.1 eV. The transitions between bands are smeared by 0.1 eV, and their lifetimes, which would smooth peaks and dips, are left out.", "A reflectance is a flat surface's at normal incidence, and the colour is that of its mirror reflection in daylight. They and ε are means over polarisations. The film is free-standing and has that mean ε, and the sunlight is AM1.5G. The sphere is far smaller than the wavelength, and a value for a range is a mean over photon energy. The dip is the lowest clear local minimum from 390 to 750 nm, and its place is only rough.", "The lowest plasmon is taken as the first energy at which ε₁ rises through zero with an ε₂ under 2, or under 5 if that zero is sharp. The strongest peak of energy loss can lie far higher."], "structure": {"cell": {"a": 6.702, "b": 11.601, "c": 6.713, "beta": 109.45}, "sites": [["Y", "4i", 0.2293, 0, 0.7688], ["Y", "8j", 0.23, 0.1536, 0.2297], ["C", "2a", 0, 0, 0], ["S", "2d", 0, 0.5, 0.5], ["S", "4g", 0, 0.3337, 0], ["S", "4h", 0, 0.1718, 0.5]], "relaxed_in": "r²SCAN", "starting_structure": "a calculated one from the Alexandria database"}, "values": {"unscreened_plasma_energy_of_free_electrons_eV": 4.46, "least_unscreened_plasma_energy_over_polarisations_eV": 4.17, "polarisation_of_plasmon_and_onset": "none, as they are those of the mean ε", "lowest_plasmon_eV": 2.23, "interband_onset_eV": null, "width_of_clear_window_above_plasmon_eV": 0.0, "reflectance_percent": {"450 nm": 18, "550 nm": 17, "633 nm": 58, "650 nm": 63}, "permittivity_at_633_nm": {"ε1": -2.5, "ε2": 1.9}, "dip_in_reflectance": {"wavelength_nm": 510, "reflectance_percent": 8}, "interband_ε2": {"0.5 eV": 22, "0.75 eV": 25, "1 eV": 13, "1.25 eV": 6.0, "1.5 eV": 3.2, "2 eV": 1.6, "3 eV": 3.5, "5 eV": 4.4}, "plasmonic_quality_−ε1/ε2_at_633_nm": 1.3, "colour_CIELAB": {"L*": 57, "a*": 40, "b*": 17, "C*": 44}, "sunlight_absorbed_by_an_opaque_piece_percent": 42, "daylight_through_a_10_nm_film_percent": 82, "width_of_hyperbolic_range_eV": 0.0, "absorption_of_a_small_sphere_in_water_um2_per_um3": {"400 to 700 nm": 35, "700 to 1350 nm": 12}, "mean_interband_ε2_from_800_to_2500_nm": 13}, "ground_state": {"method": "r²SCAN", "program": "dft", "energy_above_hull_meV_per_atom": 0, "magnetic_order": "none"}, "notes_on_the_results": {"notes": ["The free electrons' plasma energy is 4.46 eV (4.6 along a, 4.6 along b and 4.2 perpendicular to the ab plane). With the transitions between bands, the lowest plasmon lies at 2.23 eV, where the mean ε₁ rises through zero and ε₂, with the free electrons' part, is 1.6.", "Up to 8 eV, the mean ε₂ of the transitions between bands has local peaks of 3.6 at 2.9 eV and 8.1 at 6.8 eV. It is already over 1 at 0.3 eV, the lowest energy that is looked at, so no onset is given. It is over 1 at the plasmon, so no clear window, in which it would stay under 1, opens there.", "At 633 nm, by axis, ε is −2.8 + 1.6i at 26° from a, −2.6 + 1.8i along b and −2.1 + 2.3i at 46° from c. Depending on the polarisation, the reflectance runs from 48 to 65%, a contrast of 16 points by the unrounded values.", "Between 0.5 and 5 eV, a small sphere of it in water absorbs with its most prominent peak at 1.90 eV, where its cross-section for each volume is 103 μm² per μm³ and ε is −3.4 + 1.6i for the polarisation that absorbs most. The sphere's plasmon needs ε₁ near −3.5 and a small ε₂.", "From 7.66 eV to 8 eV, the highest that is looked at, ε₁ is negative for one polarisation and positive for another, and that is the widest of several such stretches. But to count as hyperbolic it has to be larger in size than ε₂ in both, and no such range is 0.05 eV wide. Within that stretch it comes nearest at 7.80 eV, where ε is −0.27 + 6.4i at 25° from a and 0.68 + 6.5i along b."]}, "run_times": {"this_property": ["r²SCAN single point with independent-particle optics (12 atoms, 256 k-points, 128-point k-mesh for the optics, 153 bands, k·p interpolation between the k-points): 37 s on 16 vCPUs (AMD EPYC)."]}}